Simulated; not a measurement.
{"formula": "CdO", "space_group": "F-43m", "property": "Bader charges", "method": {"name": "r²SCAN, with Bader's analysis of the density", "program": "our DFT code", "known_error": "In our tests on over 100 crystals, our DFT code's and VASP's mean charges of an element differed by 0.01 e in the median, and by about 0.3 e at most, in perchlorates, where our DFT code's match a calculation with all the electrons."}, "notes": ["A Bader charge is not an oxidation state: in a salt it's usually smaller, and in an alloy it also counts how the atoms share the space.", "Our own script averages the atoms' charges, and gives any maximum of the density on a bond between two like atoms of a non-metal or metalloid to those atoms.", "The remaining notes are on the crystal's structure and ground state.", "The gap of an oxide of Zn, Cd, In or tetravalent Sn in r²SCAN is often half the real one."], "values": {"mean_charges_e": {"Cd": 1.2, "O": -1.2}, "mean_basin_volumes_Å3": {"Cd": 17.7, "O": 14.9}}, "structure": {"cell": {"a": 5.072}, "sites": [["Cd", "4a", 0, 0, 0], ["O", "4c", 0.25, 0.25, 0.25]], "relaxed_in": "r²SCAN", "starting_structure": "a calculated one from the Open Quantum Materials Database"}, "ground_state": {"method": "r²SCAN", "program": "our DFT code", "energy_above_hull_meV_per_atom": 93, "magnetic_order": "none"}, "notes_on_the_results": {"notes": ["The remaining notes are on the crystal's structure and ground state.", "The crystal lies 93 meV per atom above another structure of this formula, a measured one (COD 9006671) in space group Fm-3m."]}, "run_times": {"this_property": ["Our DFT code, r²SCAN single point with Bader charges (2 atoms, 19×19×19 k-mesh): 5 s on 4 vCPUs (AMD EPYC)."]}}